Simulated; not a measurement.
{"formula": "Ta2Ru3Pt2", "space_group": "C2/m", "property": "optical response and colour of a metal", "method": {"name": "r²SCAN", "program": "dft", "known_error": "In our tests on 21 metals, its reflectance near 633 nm missed the measured one by 4 percentage points in the median, but by 19 to 28 in copper, TiN and AuAl₂, and in an earlier test by 38 in VN."}, "notes": ["The spectrum is that of independent particles, without local fields or spin–orbit coupling. The free electrons' damping isn't calculated, but taken as 0.1 eV. The transitions between bands are smeared by 0.1 eV, and their lifetimes, which would smooth peaks and dips, are left out.", "A reflectance is a flat surface's at normal incidence, and the colour is that of its mirror reflection in daylight. They and ε are means over polarisations. The film is free-standing and has that mean ε, and the sunlight is AM1.5G. The sphere is far smaller than the wavelength, and a value for a range is a mean over photon energy. The dip is the lowest clear local minimum from 390 to 750 nm, and its place is only rough.", "The lowest plasmon is taken as the first energy at which ε₁ rises through zero with an ε₂ under 2, or under 5 if that zero is sharp. The strongest peak of energy loss can lie far higher. Over 8 eV ε₁ often grazes zero, so the plasmon can be many eV wide, and another zero could have counted. Its energy hasn't been tested against measurement."], "structure": {"cell": {"a": 8.784, "b": 3.914, "c": 6.213, "beta": 98.64}, "sites": [["Ta", "4i", 0.4217, 0, 0.2671], ["Ru", "2a", 0, 0, 0], ["Ru", "4i", 0.2889, 0, 0.8637], ["Pt", "4i", 0.1425, 0, 0.4263]], "relaxed_in": "r²SCAN", "starting_structure": "a calculated one from the Alexandria database"}, "values": {"unscreened_plasma_energy_of_free_electrons_eV": 4.1, "least_unscreened_plasma_energy_over_polarisations_eV": 3.52, "polarisation_of_plasmon_and_onset": "in the direction in which the crystal conducts best", "lowest_plasmon_eV": 13.45, "interband_onset_eV": null, "reflectance_percent": {"450 nm": 57, "550 nm": 59, "633 nm": 59, "650 nm": 60}, "permittivity_at_633_nm": {"ε1": 1.3, "ε2": 29}, "dip_in_reflectance": {"wavelength_nm": 420, "reflectance_percent": 56}, "interband_ε2": {"0.5 eV": 105, "0.75 eV": 77, "1 eV": 55, "1.25 eV": 45, "1.5 eV": 40, "2 eV": 29, "3 eV": 25, "5 eV": 11}, "colour_CIELAB": {"L*": 81, "a*": 0, "b*": 2, "C*": 2}, "sunlight_absorbed_by_an_opaque_piece_percent": 36, "daylight_through_a_10_nm_film_percent": 15, "width_of_hyperbolic_range_eV": 0.0, "absorption_of_a_small_sphere_in_water_um2_per_um3": {"400 to 700 nm": 9.2, "700 to 1350 nm": 3.4}, "mean_interband_ε2_from_800_to_2500_nm": 60}, "ground_state": {"method": "r²SCAN", "program": "dft", "energy_above_hull_meV_per_atom": 101, "magnetic_order": "none"}, "notes_on_the_results": {"notes": ["The free electrons' plasma energy is 4.10 eV (4.5 along b, 4.2 at 37° from a and 3.5 at 28° from c). The plasmon is given for light polarised in the direction in which the crystal conducts best. That polarisation's ε₁ first rises through zero at 1.21 eV, but with an ε₂ of 35 that is too damped to count as a plasmon. The lowest zero that is sharp, or has little loss, is the plasmon at 13.45 eV.", "For light polarised in the direction in which the crystal conducts best, the ε₂ of the transitions between bands is already over 1 at 0.3 eV, the lowest energy that is looked at, so no onset is given. A clear window, in which it stays under 1 just above the plasmon, is looked for only where the plasmon lies under 5 eV.", "At 633 nm, by axis, ε is −8.5 + 32i at 40° from a, 4.9 + 27i along b and 7.5 + 29i at 31° from c. Depending on the polarisation, the reflectance runs from 56 to 66%, a contrast of 10 points.", "The absorption of a small sphere of it in water has no strong, clear peak between 0.5 and 5 eV, but rises to 43 μm² per μm³ by 5 eV. The sphere's plasmon needs ε₁ near −3.5 and a small ε₂.", "From 0.93 eV to 3.49 eV, ε₁ is negative for one polarisation and positive for another, and that is the widest of several such stretches. But to count as hyperbolic it has to be larger in size than ε₂ in both, and no such range is 0.05 eV wide. Within that stretch it comes nearest at 2.07 eV, where ε is −9.0 + 30i at 40° from a and 8.8 + 30i at 32° from c."]}, "run_times": {"this_property": ["r²SCAN single point with independent-particle optics (7 atoms, 576 k-points, 124 bands, k·p interpolation between the k-points): 2.1 min on 4 vCPUs (Intel Xeon)."]}}